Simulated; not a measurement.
{"formula": "Ba2Ga3Al4Ge", "space_group": "P-4m2", "property": "electric field gradients and quadrupole couplings", "method": {"name": "r²SCAN", "program": "dft", "known_error": "In our tests on 74 crystals, 83 quadrupole couplings of various elements lay typically 10% from the measured ones, and within 25% four times in five, though small ones can be far off."}, "notes": ["The gradients are for atoms at rest. Vzz is the tensor's principal value of largest size. A coupling is the size of eQVzz/h, for the isotope's tabulated quadrupole moment Q (Stone, IAEA, INDC(NDS)-0833, 2021). A site's number counts its element's sites in the structure's order."], "caution": "Some of these results are doubtful; see the notes after them.", "structure": {"cell": {"a": 4.598, "c": 10.766}, "sites": [["Ba", "2g", 0, 0.5, 0.2469], ["Ga", "1a", 0, 0, 0], ["Ga", "2g", 0, 0.5, 0.6311], ["Al", "1c", 0.5, 0.5, 0.5], ["Al", "1d", 0, 0, 0.5], ["Al", "2g", 0, 0.5, 0.8763], ["Ge", "1b", 0.5, 0.5, 0]], "relaxed_in": "r²SCAN", "starting_structure": "a calculated one from the Alexandria database"}, "values": {"sites": {"Ba": {"Vzz_1e21_V_per_m2": 3.1, "asymmetry": 0.56, "isotope": "137Ba", "quadrupole_coupling_size_MHz": 17.7, "highest_NQR_line_MHz": 9.29}, "Ga1": {"Vzz_1e21_V_per_m2": -7.95, "asymmetry": 0.0, "isotope": "69Ga", "quadrupole_coupling_size_MHz": 32.9, "highest_NQR_line_MHz": 16.4}, "Ga2": {"Vzz_1e21_V_per_m2": -0.75, "asymmetry": 0.18, "isotope": "69Ga", "quadrupole_coupling_size_MHz": 3.08, "highest_NQR_line_MHz": 1.55}, "Al1": {"Vzz_1e21_V_per_m2": -1.67, "asymmetry": 0.0, "Vzz_axis": "along c", "isotope": "27Al", "quadrupole_coupling_size_MHz": 5.93, "highest_NQR_line_MHz": 1.78}, "Al2": {"Vzz_1e21_V_per_m2": -1.75, "asymmetry": 0.0, "Vzz_axis": "along c", "isotope": "27Al", "quadrupole_coupling_size_MHz": 6.21, "highest_NQR_line_MHz": 1.86}, "Al3": {"Vzz_1e21_V_per_m2": 1.18, "asymmetry": 0.0, "Vzz_axis": "at right angles to c", "isotope": "27Al", "quadrupole_coupling_size_MHz": 4.17, "highest_NQR_line_MHz": 1.25}, "Ge": {"Vzz_1e21_V_per_m2": -10.5, "asymmetry": 0.0, "isotope": "73Ge", "quadrupole_coupling_size_MHz": 49.9, "highest_NQR_line_MHz": 8.32}}}, "ground_state": {"method": "r²SCAN", "program": "dft", "energy_above_hull_meV_per_atom": 38, "magnetic_order": "none"}, "notes_on_the_results": {"notes": ["By Löwdin's projections, Al1's p orbital along the axis of Vzz holds 0.71 electrons, and the two across it 0.60 each on average; Al2's p orbital along the axis of Vzz holds 0.71 electrons, and the two across it 0.60 each on average; Al3's p orbital along the axis of Vzz holds 0.61 electrons, and the two across it 0.69 each on average. These counts move charge from anions to cations, so they compare only between sites with like neighbours, and to about 0.03 electron. In our tests an imbalance of under 0.2 electron followed the gradient poorly.", "At Ba, Ga1, Ga2 and Ge, a coarser mesh of k-points may change the gradient by up to a quarter, or by 0.04 × 10²¹ V/m² where it is small."]}, "run_times": {"this_property": ["r²SCAN single point with electric field gradients (10 atoms, 1,690 k-points): 22 s on 16 vCPUs (AMD EPYC).", "r²SCAN single point with electric field gradients (10 atoms, 784 k-points): 37 s on 4 vCPUs (AMD EPYC).", "r²SCAN single point (10 atoms, 384 k-points): 28 s on 4 vCPUs (AMD EPYC).", "Together these used 10 vCPU-minutes."]}}